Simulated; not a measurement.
{"formula": "Ba4AgTlI2", "space_group": "P2/m", "property": "electric field gradients and quadrupole couplings", "method": {"name": "r²SCAN+rVV10", "program": "dft", "known_error": "These runs use the DFT code's usual PAW data, as the ground state did."}, "notes": ["The gradients are for atoms at rest. Vzz is the tensor's principal value of largest size. A coupling is the size of eQVzz/h, for the isotope's tabulated quadrupole moment Q (Stone, IAEA, INDC(NDS)-0833, 2021). A site's number counts its element's sites in the structure's order.", "Spin–orbit coupling is left out, which can move the gradients at and beside Tl and I. In our tests it moved some heavy elements' by next to nothing, and Bi's in Bi₂Se₃ by over half.", "We haven't compared a gradient at Tl with measurement, so the known error doesn't cover it.", "The gradients are those of the magnetic state, whose order, uneven filling of the orbitals or slight distortion can give a site a gradient or an asymmetry that the structure's symmetry forbids. Where it makes a site's atoms differ, the largest is given. An NQR line leaves out the hyperfine field of that order, which would split it."], "caution": "Some of these results are doubtful; see the notes after them.", "values": {"sites": {"Ba1": {"Vzz_1e21_V_per_m2": 3.91, "asymmetry": 0.44, "isotope": "137Ba", "quadrupole_coupling_size_MHz": 22.3, "highest_NQR_line_MHz": 11.5}, "Ba2": {"Vzz_1e21_V_per_m2": -3.14, "asymmetry": 0.44, "isotope": "137Ba", "quadrupole_coupling_size_MHz": 17.9, "highest_NQR_line_MHz": 9.24}, "Ag": {"Vzz_1e21_V_per_m2": -4.83, "asymmetry": 0.0}, "Tl": {"Vzz_1e21_V_per_m2": -34.1, "asymmetry": 0.96}, "I1": {"Vzz_1e21_V_per_m2": -1.5, "asymmetry": 0.96, "Vzz_axis": "at 48° to its shortest bond (to Ba)", "isotope": "127I", "quadrupole_coupling_size_MHz": 24.9, "highest_NQR_line_MHz": 6.64}, "I2": {"Vzz_1e21_V_per_m2": 2.44, "asymmetry": 0.0, "Vzz_axis": "at 80° to its shortest bond (to Ba)", "isotope": "127I", "quadrupole_coupling_size_MHz": 40.6, "highest_NQR_line_MHz": 12.2}}}, "structure": {"cell": {"a": 8.313, "b": 4.736, "c": 9.273, "beta": 107.01}, "sites": [["Ba", "2m", 0.252, 0, 0.7695], ["Ba", "2n", 0.2405, 0.5, 0.2235], ["Ag", "1a", 0, 0, 0], ["Tl", "1e", 0.5, 0.5, 0], ["I", "1f", 0, 0.5, 0.5], ["I", "1g", 0.5, 0, 0.5]], "relaxed_in": "r²SCAN+rVV10", "starting_structure": "a calculated one from the Alexandria database"}, "ground_state": {"method": "r²SCAN+rVV10", "program": "dft", "energy_above_hull_meV_per_atom": 61, "magnetic_order": "ferromagnetic", "kind_of_order_is_decided_in_this_method": false}, "notes_on_the_results": {"notes": ["By Löwdin's projections in the DFT code, I1's p orbital along the axis of Vzz holds 1.77 electrons, and the two across it 1.77 each on average; I2's p orbital along the axis of Vzz holds 1.77 electrons, and the two across it 1.78 each on average. These counts move charge from anions to cations, so they compare only between sites with like neighbours, and to about 0.03 electron. In our tests an imbalance of under 0.2 electron followed the gradient poorly.", "At Ba1, Ba2, Ag and Tl, a coarser mesh of k-points may change the gradient by up to a quarter, or by 0.04 × 10²¹ V/m² where it is small.", "Where the asymmetry is near 1, Vzz's sign and axis say little.", "The remaining notes are on the crystal's structure and ground state.", "The magnetic order is undecided, since no order with opposed spins was tried. DFT often gives a metal weak moments that the real one lacks, so this one's may not be real."]}, "run_times": {"this_property": ["r²SCAN+rVV10 single point with electric field gradients (8 atoms, 1,170 k-points, spin-polarised): 4.7 min on 16 vCPUs (Intel Xeon).", "r²SCAN+rVV10 single point with electric field gradients on a coarser k-mesh as a check (8 atoms, 540 k-points, spin-polarised): 1.9 min on 16 vCPUs (Intel Xeon).", "r²SCAN+rVV10 single point, 2 runs (8 atoms, 270 k-points, spin-polarised): 2.1 to 2.3 min each on 16 vCPUs (Intel Xeon).", "Together these used 2.9 vCPU-hours."]}}